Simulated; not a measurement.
{"formula": "Ti3Mn2Ga3", "space_group": "P-62m", "property": "orbital make-up of the electronic states", "method": {"name": "r²SCAN, with Löwdin's projections of the states", "program": "our DFT code", "known_error": "In our tests on 61 crystals, our DFT code and VASP agreed within 0.05 eV on a centre and 1 point on a share nine times in ten, but another choice of orbitals often changes a share by 10 to 60% of itself, and typically moves a centre by 0.1 eV, or by 0.3 for an early metal's d and 0.7 for a metal's p."}, "notes": ["Our DFT code projects the states on free atoms' orbitals, made orthogonal by Löwdin's method, and our own script averages over energy, so counts and shares are approximate.", "A shell's centre is the mean energy of the middle 80% of its filled states, over all its element's atoms, and its marks are the means around their 10% and 90% points. Its count includes its share of the bonds, so a formally empty shell has one too.", "Energies are from the Fermi level, and states are counted down to −12 eV, or −17 for Ti 3d, Ga 4s and Ga 4p. A shell may have gaps between its marks, so its centre is a mean and needn't be a level. Weight in a distant band can pull a mark far out, and the centre too.", "Densities of states are of both spins, and are converged to about 5%, except beside narrow peaks and in dips. Those at the Fermi level are averaged over about 0.1 eV, so beside a steep edge they take in its tail.", "The rest of the states lies in shells that aren't named, such as most elements' outer s, or in no orbital, as between the atoms. Most metals' empty p shells aren't projected on, so their neighbours' counts and shares take in part of that weight.", "The remaining notes are on the crystal's structure and ground state.", "r²SCAN can give a metal moments that are too large, or that the real one lacks, and can choose the wrong order."], "values": {"filled_shells": {"Ti 3d": {"electrons_per_atom": 3.0, "centre_eV": -1.72, "lower_mark_eV": -4.3, "upper_mark_eV": -0.4}, "Mn 3d": {"electrons_per_atom": 5.7, "centre_eV": -2.56, "lower_mark_eV": -3.8, "upper_mark_eV": -0.9}, "Ga 4s": {"electrons_per_atom": 1.2, "centre_eV": -6.84, "lower_mark_eV": -9.3, "upper_mark_eV": -2.9}, "Ga 4p": {"electrons_per_atom": 2.4, "centre_eV": -3.1, "lower_mark_eV": -7.0, "upper_mark_eV": -0.7}}, "states_at_the_fermi_level_per_eV_per_atom": 0.4, "mean_states_per_eV_per_atom_in_ranges_from_the_fermi_level": {"−1.5 to 0 eV": 0.76, "−0.3 to 0 eV": 0.43, "0 to 0.3 eV": 0.68, "0 to 1.5 eV": 0.71}, "shares_at_the_fermi_level_percent": {"Ti 3d": 54, "Ga 4p": 20, "Mn 3d": 16, "Ga 4s": 2, "the rest": 8}, "states_at_the_fermi_level_per_eV_per_atom_of_its_element": {"Ti 3d": 0.57, "Mn 3d": 0.26, "Ga 4s": 0.019, "Ga 4p": 0.21}}, "structure": {"cell": {"a": 6.702, "c": 3.171}, "sites": [["Ti", "3f", 0.4117, 0, 0], ["Mn", "2d", "1/3", "2/3", 0.5], ["Ga", "3g", 0.7623, 0, 0.5]], "relaxed_in": "r²SCAN", "starting_structure": "a calculated one from the Alexandria database"}, "ground_state": {"method": "r²SCAN", "program": "our DFT code", "energy_above_hull_meV_per_atom": 109, "magnetic_order": "ferrimagnetic"}, "notes_on_the_results": {"notes": ["Within 1.5 eV of the Fermi level the density of states, per eV and atom and averaged over about 0.1 eV, is highest (1.27) at −0.90 eV. It stays above half of that from −1.13 to −0.33 eV. Within 1.5 eV of the Fermi level it is lowest (0.40) at −0.05 eV."]}, "run_times": {"this_property": ["Our DFT code, r²SCAN single point with density of states (8 atoms, 396 k-points, 3,024-point k-mesh for the density of states, spin-polarised): 38 s on 16 vCPUs (AMD EPYC)."]}}